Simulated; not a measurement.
{"formula": "TiCu3", "space_group": "Pmmn", "property": "phonon spectrum", "method": {"name": "harmonic phonons by finite displacements in r²SCAN", "program": "The DFT code for the forces and phonopy 4.13 for the interpolation, with our own scripts for the force constants and sums", "known_error": "In our tests on crystals that r²SCAN makes metals without moments, the entropy at 298 K was typically 2% from the measured one and at worst 13% too low (13 crystals), the highest optical frequency at Γ, without any longitudinal shift, typically 4% and at worst 14% (14), and the zone's boundary wasn't tested."}, "notes": ["The force constants are from frozen waves at 8 distinct wavevectors, on a superlattice that is at least 8 Å across.", "The electrons are smeared by 0.15 eV, which weakens any anomaly that comes from the Fermi surface.", "On a superlattice under 10 Å across the displacements may be off by 5% or more, since it has few of the long waves on which they rest.", "The sums over the modes are given whether or not the crystal survives to each temperature, and leave out anharmonicity, thermal expansion and the electrons' part.", "The k-points can move a metal's low modes far: in our tests a denser mesh raised one by half in one metal, and made a large imaginary one real in another.", "An instability that the Fermi surface causes between the calculated wavevectors could be missed, as could a weak one to a uniform strain.", "The Debye temperature is that of a Debye spectrum with the same mean frequency, and can lie far from the usual one, which rests on the sound waves.", "The dispersion's lines are in the reciprocal axes of the conventional cell, and run from Γ up to the wave that doubles the primitive cell. A point with * is interpolated, which is least sure for the lowest branches, and can make a real mode imaginary. On a superlattice under 10 Å across, a low mode with * can be off by half or more, as one was in our test of HfVGe.", "Wavevectors q are in the reciprocal axes of the conventional cell."], "structure": {"origin_choice": 2, "cell": {"a": 4.274, "b": 5.375, "c": 4.389}, "sites": [["Ti", "2a", 0.25, 0.25, 0.1598], ["Cu", "2b", 0.25, 0.75, 0.1818], ["Cu", "4e", 0.25, 0.5035, 0.6667]], "relaxed_in": "r²SCAN", "starting_structure": "a calculated one from the Materials Project"}, "values": {"has_imaginary_modes": false, "highest_frequency_cm-1": 281, "optical_frequencies_at_gamma_cm-1": [116, 119, 145, 148, 149, 153, 161, 165, 172, 185, 188, 192, 194, 195, 213, 238, 248, 261, 268, 271, 276], "frequencies_at_zone_boundary_cm-1": {"q = (0, 0, 1/2)": [58, 78, 89, 107, 108, 135, 148, 150, 152, 160, 162, 175, 179, 181, 194, 198, 207, 208, 245, 256, 258, 263, 265, 268], "q = (0, 1/2, 1/2)": [77, 77, 114, 114, 123, 123, 130, 130, 153, 153, 169, 169, 204, 204, 206, 206, 209, 209, 256, 256, 259, 259, 262, 262], "q = (0, 1/2, 0)": [85, 85, 97, 97, 126, 126, 143, 143, 157, 157, 163, 163, 187, 187, 192, 192, 219, 219, 249, 249, 264, 264, 265, 265], "q = (1/2, 0, 0)": [87, 87, 89, 89, 125, 125, 155, 155, 163, 163, 166, 166, 186, 186, 194, 194, 200, 200, 249, 249, 253, 253, 279, 279], "q = (1/2, 1/2, 1/2)": [109, 109, 127, 127, 139, 139, 151, 151, 158, 158, 160, 160, 162, 162, 188, 188, 224, 224, 251, 251, 262, 262, 269, 269], "q = (1/2, 0, 1/2)": [111, 111, 132, 132, 140, 140, 150, 150, 153, 153, 159, 159, 164, 164, 165, 165, 213, 213, 248, 248, 257, 257, 267, 267], "q = (1/2, 1/2, 0)": [115, 115, 116, 116, 129, 129, 137, 137, 153, 153, 158, 158, 176, 176, 199, 199, 218, 218, 244, 244, 261, 261, 265, 265]}, "dispersion_cm-1": {"(ζ, 0, 0)": {"ζ = 0": [0, 0, 0, 116, 119, 145, 147, 149, 153, 161, 165, 172, 185, 188, 192, 194, 195, 213, 238, 248, 261, 268, 271, 276], "ζ = 1/8*": [25, 26, 58, 115, 117, 142, 145, 149, 150, 162, 162, 181, 183, 186, 189, 195, 197, 212, 239, 249, 259, 268, 271, 278], "ζ = 1/4*": [48, 51, 107, 111, 114, 128, 145, 151, 151, 154, 166, 175, 180, 188, 194, 195, 197, 211, 242, 251, 256, 263, 273, 280], "ζ = 3/8*": [69, 72, 100, 102, 121, 136, 149, 155, 155, 160, 165, 168, 174, 193, 193, 196, 198, 207, 246, 251, 254, 257, 276, 281], "ζ = 1/2": [87, 87, 89, 89, 125, 125, 155, 155, 163, 163, 166, 166, 186, 186, 194, 194, 200, 200, 249, 249, 253, 253, 279, 279]}, "(0, ζ, 0)": {"ζ = 0": [0, 0, 0, 116, 119, 145, 147, 149, 153, 161, 165, 172, 185, 188, 192, 194, 195, 213, 238, 248, 261, 268, 271, 276], "ζ = 1/8*": [22, 24, 40, 119, 125, 135, 150, 150, 155, 162, 164, 169, 181, 186, 192, 197, 199, 214, 240, 249, 261, 267, 271, 275], "ζ = 1/4*": [43, 48, 75, 120, 126, 134, 141, 153, 156, 160, 162, 174, 175, 186, 186, 198, 207, 216, 243, 250, 261, 265, 269, 272], "ζ = 3/8*": [65, 73, 103, 103, 119, 138, 139, 145, 155, 157, 165, 169, 184, 184, 187, 197, 215, 219, 246, 250, 262, 263, 267, 269], "ζ = 1/2": [85, 85, 97, 97, 126, 126, 143, 143, 157, 157, 163, 163, 187, 187, 192, 192, 219, 219, 249, 249, 264, 264, 265, 265]}, "(0, 0, ζ)": {"ζ = 0": [0, 0, 0, 116, 119, 145, 147, 149, 153, 161, 165, 172, 185, 188, 192, 194, 195, 213, 238, 248, 261, 268, 271, 276], "ζ = 1/8*": [24, 28, 52, 121, 124, 143, 144, 146, 147, 152, 158, 168, 189, 189, 194, 195, 201, 214, 239, 250, 261, 267, 271, 275], "ζ = 1/4*": [46, 54, 94, 118, 123, 131, 138, 146, 147, 152, 153, 163, 181, 191, 195, 198, 208, 218, 241, 252, 261, 263, 270, 270], "ζ = 3/8*": [67, 74, 77, 116, 116, 137, 145, 148, 152, 152, 154, 172, 174, 185, 194, 203, 205, 216, 244, 255, 259, 262, 266, 269], "ζ = 1/2": [58, 78, 89, 107, 108, 135, 148, 150, 152, 160, 162, 175, 179, 181, 194, 198, 207, 208, 245, 256, 258, 263, 265, 268]}}, "density_of_states": {"bin_width_cm-1": 20, "percent_of_modes": [0, 0, 1, 2, 4, 6, 12, 17, 12, 11, 9, 1, 12, 13, 0]}, "mean_frequency_cm-1": 179, "mean_frequency_by_element_cm-1": {"Ti": 222, "Cu": 165}, "debye_temperature_of_the_mean_frequency_K": 344, "widest_gap_cm-1": 13, "branch_groups": [{"branches": 18, "range_cm-1": [0, 225], "kinetic_energy_percent": {"Cu": 89, "Ti": 11}}, {"branches": 6, "range_cm-1": [238, 281], "kinetic_energy_percent": {"Ti": 68, "Cu": 32}}], "zero_point_energy_meV_per_atom": 33.3, "vibrational_free_energy_meV_per_atom": {"50 K": 33, "100 K": 30, "200 K": 14, "298 K": -13, "600 K": -139, "1000 K": -365}, "vibrational_entropy_J_per_K_mol_atoms": {"50 K": 2.0, "100 K": 9.0, "200 K": 21.9, "298 K": 30.9, "600 K": 47.7, "1000 K": 60.3}, "isochoric_heat_capacity_J_per_K_mol_atoms": {"50 K": 5.4, "100 K": 14.8, "200 K": 21.6, "298 K": 23.3, "600 K": 24.5, "1000 K": 24.8}, "isochoric_specific_heat_at_298_K_J_per_g_K": 0.391, "mean_on_site_force_constant_N_per_m": {"Ti": 149, "Cu": 111}, "rms_displacement_along_one_axis_at_298_K_Å": {"Ti": 0.075, "Cu": 0.08}, "rms_displacement_along_one_axis_at_0_K_Å": {"Ti": 0.043, "Cu": 0.042}, "rms_displacement_by_axis_at_298_K_Å": {"Ti": {"a": 0.072, "b": 0.076, "c": 0.078}, "Cu": {"a": 0.076, "b": 0.086, "c": 0.077}}}, "ground_state": {"method": "r²SCAN", "program": "dft", "energy_above_hull_meV_per_atom": 7, "magnetic_order": "none"}, "notes_on_the_results": {"notes": ["The zone's boundary is listed only where a wave doubles the cell. The softest mode there has 78% of its kinetic energy on Cu and 22% on Ti."]}, "run_times": {"this_property": ["r²SCAN single point (8 atoms, 864 k-points): 20 s on 4 vCPUs (AMD EPYC).", "r²SCAN single point, 34 runs: from 18 s (8 atoms, 864 k-points) to 66 s (16 atoms, 432 k-points) on 16 vCPUs, summing to 25 min.", "phonopy, phonon spectrum and thermal properties from given force constants (8 atoms): 1 s on 4 vCPUs (Intel Xeon).", "phonopy, phonon density of states from given force constants (8 atoms): 1 s on 4 vCPUs (Intel Xeon).", "phonopy, phonon dispersion from given force constants (8 atoms): 1 s on 4 vCPUs (Intel Xeon).", "Together these used 6.8 vCPU-hours."]}}